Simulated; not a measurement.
{"formula": "Sc4Ir2Ag", "space_group": "R-3m", "property": "optical response and colour of a metal", "method": {"name": "r²SCAN", "program": "dft", "known_error": "In our tests on 21 metals, its reflectance near 633 nm missed the measured one by 4 percentage points in the median, but by 19 to 28 in copper, TiN and AuAl₂, and in an earlier test by 38 in VN."}, "notes": ["The spectrum is that of independent particles, without local fields or spin–orbit coupling. The free electrons' damping isn't calculated, but taken as 0.1 eV. The transitions between bands are smeared by 0.1 eV, and their lifetimes, which would smooth peaks and dips, are left out.", "A reflectance is a flat surface's at normal incidence, and the colour is that of its mirror reflection in daylight. They and ε are means over polarisations. The film is free-standing and has that mean ε, and the sunlight is AM1.5G. The sphere is far smaller than the wavelength, and a value for a range is a mean over photon energy. The dip is the lowest clear local minimum from 390 to 750 nm, and its place is only rough.", "The lowest plasmon is taken as the first energy at which ε₁ rises through zero with an ε₂ under 2, or under 5 if that zero is sharp. The strongest peak of energy loss can lie far higher. Over 8 eV ε₁ often grazes zero, so the plasmon can be many eV wide, and another zero could have counted. Its energy hasn't been tested against measurement."], "values": {"unscreened_plasma_energy_of_free_electrons_eV": 3.99, "least_unscreened_plasma_energy_over_polarisations_eV": 3.93, "polarisation_of_plasmon_and_onset": "none, as they are those of the mean ε", "lowest_plasmon_eV": 12.33, "interband_onset_eV": null, "reflectance_percent": {"450 nm": 39, "550 nm": 45, "633 nm": 50, "650 nm": 50}, "permittivity_at_633_nm": {"ε1": 0.78, "ε2": 17}, "dip_in_reflectance": {"wavelength_nm": 440, "reflectance_percent": 39}, "interband_ε2": {"0.5 eV": 31, "0.75 eV": 27, "1 eV": 16, "1.25 eV": 21, "1.5 eV": 20, "2 eV": 16, "3 eV": 12, "5 eV": 9.8}, "colour_CIELAB": {"L*": 74, "a*": 0, "b*": 7, "C*": 7}, "sunlight_absorbed_by_an_opaque_piece_percent": 49, "daylight_through_a_10_nm_film_percent": 31, "width_of_hyperbolic_range_eV": 0.0, "absorption_of_a_small_sphere_in_water_um2_per_um3": {"400 to 700 nm": 16, "700 to 1350 nm": 6.6}, "mean_interband_ε2_from_800_to_2500_nm": 22}, "structure": {"cell": {"a": 4.603, "c": 22.129}, "sites": [["Sc", "6c", 0, 0, 0.1302], ["Sc", "6c", 0, 0, 0.3816], ["Ir", "6c", 0, 0, 0.2518], ["Ag", "3a", 0, 0, 0]], "relaxed_in": "r²SCAN", "starting_structure": "a calculated one from the Alexandria database"}, "ground_state": {"method": "r²SCAN", "program": "dft", "energy_above_hull_meV_per_atom": 7, "magnetic_order": "none"}, "notes_on_the_results": {"notes": ["The free electrons' plasma energy is 3.99 eV (4.0 across c and 3.9 along c). The mean ε₁ first rises through zero at 1.01 eV, but with an ε₂ of 18 that is too damped to count as a plasmon. The lowest zero that is sharp, or has little loss, is the plasmon at 12.33 eV.", "The mean ε₂ of the transitions between bands is already over 1 at 0.3 eV, the lowest energy that is looked at, so no onset is given. A clear window, in which it stays under 1 just above the plasmon, is looked for only where the plasmon lies under 5 eV.", "The absorption of a small sphere of it in water has no strong, clear peak between 0.5 and 5 eV, but rises to 52 μm² per μm³ by 5 eV. The sphere's plasmon needs ε₁ near −3.5 and a small ε₂.", "From 4.46 eV to 4.62 eV, ε₁ is negative for one polarisation and positive for another, and that is the widest of several such stretches. But to count as hyperbolic it has to be larger in size than ε₂ in both, and no such range is 0.05 eV wide. Within that stretch it comes nearest at 4.56 eV, where ε is 0.37 + 11i across c and −1.1 + 12i along c."]}, "run_times": {"this_property": ["r²SCAN single point with independent-particle optics (7 atoms, 500 k-points, 120 bands, k·p interpolation between the k-points): 68 s on 4 vCPUs (AMD EPYC)."]}}